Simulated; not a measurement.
{"formula": "VP", "space_group": "P6_3/mmc", "property": "plasma frequency and Fermi velocity", "method": {"name": "r²SCAN", "program": "The DFT code and BoltzTraP2 26.3.1", "known_error": "In our tests on 28 metals, its plasma frequencies missed the measured ones by 13% in the median and were mostly too high, most of all in the magnets Fe and FeSn, at 1.7 and 2.6 times the measured."}, "notes": ["BoltzTraP2 interpolated the bands from 756 irreducible k-points. The sums over the Fermi surface are at 300 K, without spin–orbit coupling. The plasma frequency is Drude's, unscreened. All electrons are taken to have one mean free path λ, which isn't calculated. Correlations that make electrons heavier are left out.", "These are the figures of the magnetic order that is given, and can change much with that order.", "The remaining notes are on the crystal's structure and ground state.", "A non-collinear magnetic order, of which none was calculated, may be lower.", "r²SCAN can give a metal moments that are too large, or that the real one lacks, and can choose the wrong order."], "caution": "The crystal's structure or ground state is in some doubt; see the notes after the results.", "structure": {"cell": {"a": 3.267, "c": 6.053}, "sites": [["V", "2a", 0, 0, 0], ["P", "2c", "1/3", "2/3", 0.25]], "relaxed_in": "r²SCAN", "starting_structure": "a measured one from the Crystallography Open Database"}, "values": {"plasma_frequency_eV": 2.54, "rms_fermi_velocity_1e5_m_per_s": 2.94, "resistivity_times_mean_free_path_1e-16_ohm_m2": 24.9, "lowest_plasma_frequency_eV": 2.2, "highest_plasma_frequency_eV": 3.09, "resistivity_times_mean_free_path_along_best_axis_1e-16_ohm_m2": 17.5, "resistivity_times_mean_free_path_along_worst_axis_1e-16_ohm_m2": 31.4}, "ground_state": {"method": "r²SCAN", "program": "dft", "energy_above_hull_meV_per_atom": 0, "magnetic_order": "antiferromagnetic"}, "notes_on_the_results": {"notes": ["The plasma frequency is 2.20 eV in the ab plane and 3.09 along c, with a root mean square of 2.54.", "The resistivity times λ is 31.4 × 10⁻¹⁶ Ω m² in the ab plane and 17.5 along c, with a harmonic mean of 24.9.", "The remaining notes are on the crystal's structure and ground state.", "Only estimates put some other structures of this formula higher, so one may still be lower. They rest partly on a stored DFT result in the DFT code's r²SCAN+rVV10, shifted by a fit to the scale of the DFT code's r²SCAN, and partly on a structure that a learned potential relaxed, and DFT didn't.", "In its magnetic order, a distortion strains the crystal by up to 0.3%, which is averaged out in the structure that is given."]}, "run_times": {"this_property": ["r²SCAN single point with band energies, 5 runs (8 atoms, 792 k-points, spin-polarised): from 39 s (bands at 312 k-points) to 76 s (bands at 756 k-points) on 16 vCPUs, summing to 4.1 min.", "BoltzTraP2, band interpolation and Boltzmann transport, 3 runs (8 atoms): from 3 s (8 bands, 126 irreducible k-points) to 6 s (10 bands, 756 irreducible k-points) on 4 vCPUs (AMD EPYC), summing to 12 s.", "Together these used 67 vCPU-minutes."]}}